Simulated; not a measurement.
{"formula": "CoVAsO6", "space_group": "P-31c", "property": "electronic permittivity and Born charges", "method": {"name": "HSE06 perturbation theory, with the ions held, on the structure from r²SCAN+U (U = 2.3 eV on Co and 1 eV on V), in its magnetic order", "program": "dft", "known_error": "In our tests of HSE06 on 15 magnetic insulators, beside four in which it gave no value or didn't finish, the electronic permittivity was typically 6% from the measured one, and no crystal's mean error was much over 10%, except in two compounds of Eu, whose values were 20 and 51% too high."}, "notes": ["The indices and the reflectance, at normal incidence, hold well below the gap and above the vibrations, and the polarisability is by Clausius and Mossotti's relation. A single permittivity is a mean over directions, and the single index and the reflectance follow from the mean electronic permittivity. The principal indices are listed lowest first, and the birefringence is their spread.", "Tensors have x along a and y in the plane of a and b, and a Born tensor is that of the atom at its site's listed position, with a row for each direction of the field.", "The remaining notes are on the crystal's structure and ground state.", "In our tests on oxides, the gap in r²SCAN with a U missed measured ones by 0.5 eV on average, and was about as often too wide as too narrow.", "r²SCAN+U can choose the wrong magnetic order, or give one to a crystal that really has none."], "caution": "Some of these results are doubtful; see the notes after them.", "values": {"electronic_permittivity": 5.69, "refractive_index": 2.39, "principal_refractive_indices": [2.119, 2.509, 2.509], "birefringence": 0.39, "reflectance_below_the_gap": 0.168, "electronic_polarisability_Å3_per_formula_unit": 13.1, "electronic_permittivity_tensor": [[6.3, 0, 0], [0, 6.3, 0], [0, 0, 4.49]], "born_charges_e": [{"site": "Co", "mean": 2.61, "tensor": [[2.34, 0.46, 0], [-0.46, 2.34, 0], [0, 0, 3.14]]}, {"site": "V", "mean": 6.75, "tensor": [[7.79, 0, 0], [0, 7.79, 0], [0, 0, 4.66]]}, {"site": "As", "mean": 4.73, "tensor": [[6.09, 0, 0], [0, 6.09, 0], [0, 0, 2.0]]}, {"site": "O", "mean": -2.35, "tensor": [[-3.55, -0.55, 0.73], [-0.38, -1.86, -0.22], [0.81, -0.34, -1.63]]}]}, "structure": {"cell": {"a": 4.847, "c": 8.873}, "sites": [["Co", "2b", 0, 0, 0], ["V", "2c", "1/3", "2/3", 0.25], ["As", "2d", "2/3", "1/3", 0.25], ["O", "12i", 0.0071, 0.3657, 0.6365]], "relaxed_in": "r²SCAN+U (U = 2.3 eV on Co and 1 eV on V)", "starting_structure": "a calculated one from the Alexandria database"}, "ground_state": {"method": "r²SCAN+U", "program": "dft", "energy_above_hull_meV_per_atom": 72, "magnetic_order": "antiferromagnetic"}, "notes_on_the_results": {"notes": ["Where the gap without exact exchange is narrow or closed, as it is here, HSE06's electronic permittivity can be far off.", "The structure's stability wasn't tested in HSE06. In r²SCAN+U a vibration at Γ is imaginary, at 82i cm⁻¹."]}, "run_times": {"this_property": ["HSE06 single point (18 atoms, 32 k-points, spin-polarised): 82 s on 16 vCPUs (Intel Xeon).", "HSE06 DFPT permittivity and Born charges with their ground state (18 atoms, 32 k-points, further k-points of its own for the field's response, spin-polarised): 4.6 min on 32 vCPUs (Intel Xeon).", "Together these used 2.8 vCPU-hours."]}}